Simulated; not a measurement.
{"material": "amorphous SiO₂/largely crystalline HfO₂ with an oxide layer of 75% Sc and 25% La", "family": "dipole layers between amorphous silica and largely crystalline hafnia", "design": {"dopant": "La", "codopant": "Sc", "share": 75}, "added_cations_1e14_per_cm2": {"La": 1.81, "Sc": 5.44}, "method": "Learned potentials made this structure. NEP89 quenched the two films, and PET-MAD relaxed them, and then, with every mass set to 25 u, melted the middle of the stack at 5000 K, held it at 3200 K for 4.5 ps, cooled it to 1400 K in 9 ps and then to 100 K, and relaxed it. r²SCAN at 500 eV (PAW, Γ point, dipole correction) then relaxed it for up to 12 steps, towards 0.12 eV/Å. Atoms tagged 0 stayed where the potentials put them, and those tagged 2 moved as one body. The undoped stacks' and crystalline oxides' values were calculated beforehand in the DFT code, with the same PAW files. A threshold shift is the vacuum step of a blank, which is the same stack with a layer of HfO₂, less this stack's.", "check_against_measurements": "This method missed its check: for six elements, differences between mean shifts were 0.32 V off, where 0.25 was allowed and predicting no change gives 0.44. That supports a large change's direction, and not its size. The other quantities are unchecked. Measured with Sc alone, in other stacks: −0.05 V for a whole film of its oxide, with fixed charge taken out (Adachi et al., ECS Transactions 11(4), 157, 2007).", "limits": "There is no silicon channel, gate metal or fixed charge, and the layer was put at the interface by hand. The potentials have no explicit long-range electrostatics. PET-MAD's energies favour large dipoles more than r²SCAN's do, so it probably exaggerates differences between layers. The slab's free faces can set its gap. The melt's height is fixed by an assumed volume for each oxide, which the added thickness mostly repeats.", "note": "This is one small glass. Its step scatters from glass to glass by 0.6 to 1.2 V, depending on the layer, so only the mean of many is a prediction. A state's shares are as the DFT code divides it among the atoms, and another division would give other shares.", "zero_of_the_shifts": "The blank only adds HfO₂ to HfO₂, which should shift nothing, yet its vacuum step lies 0.26 ± 0.05 V from that of the stack with no layer, for an unknown cause. So the zero of these shifts is unsure by about that much, and those from the blank were mostly more negative than the measured ones.", "threshold_shift_of_all_cells_V": {"mean": -0.344, "standard_error": 0.061, "cells": 128, "mean_from_the_stack_with_no_layer": -0.079}, "r2SCAN": {"vacuum_step_hafnia_less_silica_eV": -1.735, "slab_gap_eV": 3.607, "highest_filled_state_shares": {"O": 0.91, "Si": 0.01, "Hf": 0.0, "La": 0.03, "Sc": 0.05}, "lowest_empty_state_shares": {"O": 0.32, "Si": 0.0, "Hf": 0.23, "La": 0.44, "Sc": 0.0}, "threshold_shift_V": 0.939, "largest_force_left_eV_per_angstrom": 0.11, "dopants": {"La": {"effective_coordination_number": 4.0, "oxygen_bond_angstrom": 2.392, "share_of_its_oxygens_on_Si": 0.4, "share_of_its_oxygens_on_Hf": 0.6}, "Sc": {"effective_coordination_number": 4.8, "oxygen_bond_angstrom": 2.085, "share_of_its_oxygens_on_Si": 0.62, "share_of_its_oxygens_on_Hf": 0.38}}, "Si_O_Si_bridges": 40, "oxygens_on_one_Si": 16, "O_O_bonds": 0}, "structure_from_the_learned_potentials": {"cell_angstrom": [10.5, 10.5, 29.0], "elements": "O Si O O Si O O O Si O O O Si Si O O Si O O Si Si Si O O O O O O O Si Si O O Si O Si Si O Si O O O O O O O Si O O Si O Si O Si O Si O O O Si O O O Si O O Si Si O O O O O O Hf O O Hf O Hf O Hf O O Hf O O O O O O Hf O O Hf Hf O O Hf O Hf O O O O O O Hf Hf Hf O Hf O Hf Hf O Hf O O O O Hf O O O Hf Hf O O Hf O O O Hf O O Hf O O O Hf O O O La O O O Sc O O O La Sc Sc Sc O Sc O O O Sc O O", "tags": "11101001111001111000000001101101110011010000100011111010011010010000101122212222121121212211212111112211211111222112112211221221122212111222122111111111111111111111", "positions_angstrom": [[0.314, 3.501, 12.617], [9.34, 9.478, 12.128], [5.945, 6.158, 9.199], [5.727, 4.44, 7.394], [8.051, 1.702, 15.982], [9.86, 3.636, 5.994], [4.069, 10.345, 7.733], [5.653, 10.406, 11.888], [2.075, 0.851, 10.932], [6.77, 3.765, 9.667], [4.0, 1.877, 14.139], [3.89, 1.062, 5.39], [5.192, 7.603, 6.178], [5.852, 1.285, 11.119], [0.766, 5.113, 10.381], [3.188, 5.77, 9.234], [1.59, 6.14, 9.388], [2.062, 2.992, 5.743], [9.553, 6.292, 6.152], [6.739, 4.906, 8.552], [4.602, 10.347, 6.188], [10.162, 10.208, 6.62], [0.714, 2.523, 7.93], [4.682, 3.587, 5.306], [3.867, 2.398, 7.649], [10.482, 8.629, 13.002], [3.641, 4.303, 13.063], [0.279, 1.008, 5.823], [8.944, 2.298, 9.248], [8.43, 8.606, 9.466], [3.622, 2.554, 6.029], [1.568, 7.599, 10.128], [2.331, 1.806, 12.248], [3.136, 2.139, 15.531], [6.201, 0.14, 6.355], [4.479, 6.776, 9.022], [2.743, 8.2, 11.079], [0.61, 1.256, 10.349], [4.22, 1.172, 8.675], [3.064, 1.233, 9.759], [7.399, 4.626, 5.418], [4.439, 8.884, 5.48], [8.222, 4.952, 7.865], [5.248, 6.187, 5.384], [5.604, 1.181, 9.49], [1.017, 6.368, 7.86], [5.783, 4.693, 5.801], [9.318, 7.638, 8.488], [7.36, 7.924, 10.393], [10.273, 4.635, 11.644], [2.366, 9.778, 11.299], [3.686, 2.738, 12.751], [8.012, 8.79, 12.846], [8.778, 4.847, 6.318], [4.838, 2.414, 11.682], [7.301, 9.563, 6.858], [8.658, 9.953, 6.079], [8.825, 4.17, 11.085], [4.513, 8.324, 19.339], [10.303, 7.266, 7.244], [7.365, 1.874, 11.31], [10.142, 0.188, 8.174], [4.367, 7.405, 7.549], [8.003, 3.0, 10.353], [7.586, 9.566, 8.46], [0.325, 8.695, 6.59], [10.347, 1.604, 8.942], [0.586, 2.57, 6.315], [9.871, 5.943, 12.575], [6.732, 8.081, 6.455], [9.428, 9.402, 10.522], [4.212, 7.915, 10.286], [8.865, 9.463, 21.679], [5.365, 6.74, 21.879], [1.866, 8.214, 23.264], [3.763, 5.292, 20.034], [3.607, 1.818, 23.688], [0.112, 0.378, 22.158], [5.358, 4.21, 21.682], [0.112, 5.626, 22.165], [7.041, 5.722, 20.073], [5.368, 8.213, 23.269], [0.091, 5.564, 20.04], [9.374, 4.829, 17.092], [7.113, 0.376, 22.166], [3.488, 0.264, 20.035], [7.111, 1.816, 23.694], [5.811, 5.137, 17.789], [0.115, 9.509, 23.632], [1.863, 6.739, 21.877], [3.962, 3.204, 16.369], [8.862, 4.98, 19.13], [1.862, 1.49, 21.872], [2.696, 8.412, 16.107], [8.859, 2.962, 23.269], [1.708, 1.158, 19.325], [0.823, 6.448, 15.356], [1.607, 2.67, 15.238], [0.252, 3.189, 16.853], [1.6, 4.663, 17.365], [1.86, 2.962, 23.266], [7.118, 9.509, 23.642], [0.511, 0.116, 14.887], [6.789, 2.69, 15.926], [3.615, 7.07, 23.688], [4.04, 5.834, 15.548], [10.212, 8.774, 16.533], [5.554, 4.178, 19.505], [5.573, 4.313, 16.029], [2.658, 8.413, 19.73], [0.112, 1.815, 23.689], [3.613, 5.627, 22.163], [8.864, 6.74, 21.878], [2.488, 6.483, 16.53], [1.899, 4.773, 19.407], [8.862, 1.493, 21.876], [9.553, 6.862, 16.53], [10.432, 0.702, 20.087], [3.617, 9.512, 23.64], [0.116, 7.067, 23.693], [0.944, 1.347, 17.477], [8.732, 1.717, 19.42], [5.37, 9.46, 21.683], [5.363, 1.489, 21.88], [10.142, 3.202, 18.91], [8.866, 8.213, 23.266], [7.112, 5.625, 22.167], [8.549, 6.948, 18.292], [8.5, 1.38, 17.527], [3.612, 0.376, 22.162], [7.103, 4.258, 23.643], [1.869, 9.461, 21.679], [5.195, 2.364, 18.818], [5.359, 2.964, 23.268], [7.144, 0.364, 19.976], [7.566, 3.359, 19.459], [5.32, 0.471, 19.089], [8.854, 4.212, 21.685], [7.117, 7.066, 23.694], [1.86, 4.211, 21.683], [1.458, 9.956, 16.488], [0.105, 4.258, 23.639], [3.608, 4.261, 23.64], [2.48, 2.917, 19.313], [6.716, 7.959, 19.357], [9.427, 2.437, 15.36], [1.764, 9.655, 18.548], [5.17, 8.235, 13.857], [4.675, 6.16, 13.533], [6.192, 6.454, 12.268], [9.521, 0.439, 12.809], [7.746, 0.264, 15.263], [5.24, 9.962, 15.179], [7.773, 6.335, 13.371], [0.908, 6.993, 13.366], [9.272, 9.502, 14.75], [5.779, 9.911, 17.536], [6.152, 8.462, 11.852], [3.199, 0.627, 16.158], [6.444, 5.301, 14.513], [8.472, 7.373, 15.034], [0.216, 1.843, 13.716], [2.153, 6.855, 18.579], [2.731, 7.332, 12.472]]}, "structure_after_r2SCAN": {"cell_angstrom": [10.5, 10.5, 29.0], "elements": "O Si O O Si O O O Si O O O Si Si O O Si O O Si Si Si O O O O O O O Si Si O O Si O Si Si O Si O O O O O O O Si O O Si O Si O Si O Si O O O Si O O O Si O O Si Si O O O O O O Hf O O Hf O Hf O Hf O O Hf O O O O O O Hf O O Hf Hf O O Hf O Hf O O O O O O Hf Hf Hf O Hf O Hf Hf O Hf O O O O Hf O O O Hf Hf O O Hf O O O Hf O O Hf O O O Hf O O O La O O O Sc O O O La Sc Sc Sc O Sc O O O Sc O O", "tags": "11101001111001111000000001101101110011010000100011111010011010010000101122212222121121212211212111112211211111222112112211221221122212111222122111111111111111111111", "positions_angstrom": [[0.384, 3.54, 12.557], [9.4, 9.492, 12.087], [5.944, 6.157, 9.2], [5.727, 4.44, 7.394], [8.29, 1.736, 15.864], [9.86, 3.636, 5.994], [4.069, 10.345, 7.733], [5.656, 10.492, 11.971], [2.086, 0.872, 10.917], [6.775, 3.756, 9.656], [4.214, 2.102, 13.99], [3.89, 1.062, 5.39], [5.192, 7.603, 6.178], [5.855, 1.322, 11.099], [0.77, 5.128, 10.338], [3.196, 5.772, 9.238], [1.603, 6.154, 9.372], [2.062, 2.992, 5.743], [9.553, 6.292, 6.152], [6.739, 4.906, 8.552], [4.602, 10.347, 6.188], [10.162, 10.208, 6.62], [0.714, 2.523, 7.93], [4.682, 3.587, 5.306], [3.867, 2.398, 7.649], [10.539, 8.616, 12.949], [3.617, 4.43, 12.856], [0.279, 1.008, 5.823], [8.937, 2.283, 9.237], [8.454, 8.617, 9.448], [3.622, 2.554, 6.029], [1.586, 7.617, 10.107], [2.383, 1.826, 12.233], [3.336, 2.184, 15.391], [6.201, 0.14, 6.355], [4.479, 6.776, 9.022], [2.76, 8.23, 11.047], [0.621, 1.278, 10.347], [4.22, 1.172, 8.675], [3.06, 1.258, 9.742], [7.399, 4.626, 5.418], [4.439, 8.884, 5.48], [8.222, 4.952, 7.865], [5.248, 6.187, 5.384], [5.612, 1.117, 9.484], [1.017, 6.368, 7.86], [5.783, 4.693, 5.801], [9.318, 7.638, 8.488], [7.396, 7.917, 10.368], [10.294, 4.652, 11.599], [2.386, 9.803, 11.284], [3.717, 2.864, 12.609], [8.058, 8.827, 12.797], [8.778, 4.847, 6.318], [4.832, 2.503, 11.515], [7.301, 9.563, 6.858], [8.658, 9.953, 6.079], [8.846, 4.169, 11.065], [5.156, 8.564, 19.059], [10.303, 7.266, 7.244], [7.37, 1.89, 11.312], [10.142, 0.188, 8.174], [4.367, 7.405, 7.549], [8.013, 3.004, 10.342], [7.586, 9.566, 8.46], [0.325, 8.695, 6.59], [10.347, 1.604, 8.942], [0.586, 2.57, 6.315], [9.907, 5.967, 12.521], [6.732, 8.081, 6.455], [9.464, 9.404, 10.484], [4.227, 7.948, 10.254], [9.297, 9.387, 21.56], [5.797, 6.664, 21.76], [2.298, 8.138, 23.145], [4.206, 5.249, 19.932], [4.039, 1.742, 23.569], [0.544, 0.302, 22.039], [5.79, 4.134, 21.563], [0.544, 5.55, 22.046], [7.468, 5.663, 19.974], [5.799, 8.137, 23.15], [0.515, 5.509, 19.924], [9.637, 4.802, 17.022], [7.545, 0.3, 22.046], [3.881, 0.209, 19.899], [7.543, 1.74, 23.574], [6.182, 5.027, 17.651], [0.547, 9.433, 23.512], [2.295, 6.663, 21.758], [4.175, 3.14, 16.346], [9.258, 4.908, 19.056], [2.294, 1.414, 21.753], [2.799, 8.362, 15.84], [9.291, 2.886, 23.15], [2.096, 1.13, 19.175], [0.976, 6.369, 15.266], [1.816, 2.734, 15.118], [0.524, 3.192, 16.748], [1.849, 4.709, 17.291], [2.292, 2.886, 23.147], [7.55, 9.433, 23.523], [0.642, 0.148, 14.804], [7.02, 2.704, 15.781], [4.047, 6.994, 23.569], [4.22, 5.768, 15.452], [10.461, 8.742, 16.434], [5.962, 4.113, 19.388], [5.77, 4.281, 15.91], [3.271, 8.507, 19.514], [0.544, 1.739, 23.57], [4.045, 5.551, 22.044], [9.296, 6.664, 21.758], [2.703, 6.48, 16.399], [2.335, 4.796, 19.287], [9.294, 1.417, 21.757], [9.781, 6.838, 16.424], [10.842, 0.641, 19.962], [4.049, 9.436, 23.521], [0.548, 6.991, 23.574], [1.258, 1.339, 17.359], [9.107, 1.646, 19.285], [5.802, 9.384, 21.564], [5.795, 1.413, 21.76], [10.457, 3.141, 18.795], [9.298, 8.137, 23.147], [7.544, 5.549, 22.048], [8.99, 6.951, 18.299], [8.773, 1.381, 17.394], [4.044, 0.3, 22.043], [7.535, 4.182, 23.524], [2.301, 9.385, 21.56], [5.524, 2.31, 18.837], [5.791, 2.888, 23.149], [7.553, 0.22, 19.796], [7.947, 3.276, 19.407], [5.709, 0.385, 18.843], [9.286, 4.136, 21.566], [7.549, 6.99, 23.575], [2.292, 4.135, 21.564], [1.699, 9.952, 16.316], [0.537, 4.182, 23.52], [4.04, 4.185, 23.521], [2.783, 2.918, 19.152], [7.363, 7.976, 19.518], [9.652, 2.499, 15.269], [2.234, 9.639, 18.347], [5.29, 8.242, 13.714], [4.783, 6.184, 13.433], [6.265, 6.474, 12.16], [9.651, 0.454, 12.722], [8.002, 0.324, 15.11], [5.49, 10.187, 14.773], [7.857, 6.423, 13.287], [0.988, 6.974, 13.308], [9.46, 9.491, 14.701], [5.951, 10.32, 17.073], [6.171, 8.487, 11.779], [3.369, 0.607, 15.806], [6.577, 5.315, 14.38], [8.633, 7.375, 14.996], [0.354, 1.856, 13.626], [2.732, 6.892, 18.449], [2.778, 7.371, 12.433]]}, "run_times": ["melt and quench of 2 cells with the learned potential PET-MAD, 64 runs (164 atoms): 1,986 to 5,424 s each on 4 vCPUs (AMD EPYC, Intel Xeon).", "r²SCAN relaxation, 128 runs (164 atoms): 110 to 802 s each on 16 vCPUs (AMD EPYC, Intel Xeon).", "HSE06 single point, 4 runs (164 atoms): 373 to 626 s each on 16 vCPUs (AMD EPYC, Intel Xeon)."]}